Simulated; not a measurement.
{"formula": "Ag3CuPd3O8", "space_group": "C2/m", "property": "orbital make-up of the electronic states", "method": {"name": "r²SCAN+U (U = 3 eV on Cu), with Löwdin's projections of the states", "program": "our DFT code", "known_error": "In our tests on eleven compounds of Cr to Ni, VASP's U, which acts on other orbitals than our DFT code's, gave the d states 1 to 9 points more of the valence edge, in one made the lowest empty state another band's, and moved the d states' centre up by up to 0.4 eV and the anion's p down by up to 0.6 in the five where those were compared, while another choice of orbitals often changes a share by 10 to 60% of itself."}, "notes": ["Our DFT code projects the states on free atoms' orbitals, made orthogonal by Löwdin's method, and our own script averages over energy, so counts and shares are approximate.", "A shell's centre is the mean energy of the middle 80% of its filled states, over all its element's atoms, and its marks are the means around their 10% and 90% points. Its count includes its share of the bonds, so a formally empty shell has one too.", "What a shell has below the lowest energy that is counted, as in the 2s bands of N, O and F, is left out, so its count can be short.", "Energies are from the Fermi level, and states are counted down to −12 eV. A shell may have gaps between its marks, so its centre is a mean and needn't be a level. Weight in a distant band can pull a mark far out, and the centre too.", "The U lowers the filled states of the shell that it acts on and raises the empty ones, so these figures depend on its size.", "Densities of states are of both spins, and are converged to about 5%, except beside narrow peaks and in dips. Those at the Fermi level are averaged over about 0.1 eV, so beside a steep edge they take in its tail.", "The rest of the states lies in shells that aren't named, such as most elements' outer s, or in no orbital, as between the atoms. Most metals' empty p shells aren't projected on, so their neighbours' counts and shares take in part of that weight.", "The remaining notes are on the crystal's structure and ground state.", "r²SCAN+U can choose the wrong magnetic order, or give one to a crystal that really has none."], "caution": "The crystal's structure or ground state is in some doubt; see the notes after the results.", "values": {"filled_shells": {"Ag 4d": {"electrons_per_atom": 9.7, "centre_eV": -3.95, "lower_mark_eV": -5.6, "upper_mark_eV": -2.6}, "Cu 3d": {"electrons_per_atom": 9.2, "centre_eV": -4.17, "lower_mark_eV": -6.5, "upper_mark_eV": -2.1}, "Pd 4d": {"electrons_per_atom": 8.0, "centre_eV": -4.54, "lower_mark_eV": -7.5, "upper_mark_eV": -1.9}, "O 2p": {"electrons_per_atom": 4.9, "centre_eV": -4.68, "lower_mark_eV": -7.4, "upper_mark_eV": -1.7}}, "states_at_the_fermi_level_per_eV_per_atom": 0.21, "mean_states_per_eV_per_atom_in_ranges_from_the_fermi_level": {"−1.5 to 0 eV": 0.24, "−0.3 to 0 eV": 0.18, "0 to 0.3 eV": 0.24, "0 to 1.5 eV": 0.44}, "shares_at_the_fermi_level_percent": {"Pd 4d": 42, "O 2p": 37, "Ag 4d": 4, "Cu 3d": 1, "the rest": 15}, "states_at_the_fermi_level_per_eV_per_atom_of_its_element": {"Ag 4d": 0.047, "Cu 3d": 0.03, "Pd 4d": 0.44, "O 2p": 0.15}}, "structure": {"cell": {"a": 10.499, "b": 6.263, "c": 7.089, "beta": 118.18}, "sites": [["Ag", "2a", 0, 0, 0], ["Ag", "4e", 0.25, 0.25, 0], ["Cu", "2d", 0, 0.5, 0.5], ["Pd", "2c", 0, 0, 0.5], ["Pd", "4f", 0.25, 0.25, 0.5], ["O", "4i", 0.1118, 0, 0.3315], ["O", "4i", 0.382, 0, 0.6428], ["O", "8j", 0.1394, 0.2324, 0.6686]], "relaxed_in": "r²SCAN+U (U = 3 eV on Cu)", "starting_structure": "a calculated one from the Alexandria database"}, "ground_state": {"method": "r²SCAN+U", "program": "our DFT code", "energy_above_hull_meV_per_atom": 45, "magnetic_order": "antiferromagnetic"}, "notes_on_the_results": {"notes": ["Within 1.5 eV of the Fermi level the density of states, per eV and atom and averaged over about 0.1 eV, is highest (0.77) at the lower end of that range. Within 1.5 eV of the Fermi level it is lowest (0.050) at −0.55 eV.", "The remaining notes are on the crystal's structure and ground state.", "The electrons with a U may settle in several states, and this is the lowest that a search found in this cell.", "The crystal comes out as a metal with its U, which suits insulators: a U favours moments, and an order of charges or orbitals that would open a gap can be missed."]}, "run_times": {"this_property": ["Our DFT code, r²SCAN+U single point with density of states (30 atoms, 7×7×7 k-mesh, 13×13×13 k-mesh for the density of states, spin-polarised): 11 min on 16 vCPUs (AMD EPYC)."]}}